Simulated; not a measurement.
{"title": "A matched pair for the selective deposition of Mo: Mo(MeCp)(CO)₂(NO), with AcOH as the inhibitor, on Mo(110) and on SiO₂", "precursor": "Mo(MeCp)(CO)₂(NO) [dicarbonyl(methylcyclopentadienyl)(nitrosyl)molybdenum]", "inhibitor": "AcOH [acetic acid]", "co-reactant": "H₂ [hydrogen]", "series": ["Selective deposition: each precursor, after AcOH [acetic acid], on two surfaces. The first is bare Mo(110), and the second is amorphous SiO₂ with 4.1 OH per nm²", "Selective deposition: Mo(MeCp)(CO)₂(NO) [dicarbonyl(methylcyclopentadienyl)(nitrosyl)molybdenum], after each inhibitor, on two surfaces. The first is bare Mo(110), and the second is amorphous SiO₂ with 4.1 OH per nm²"], "method": "Plane-wave PAW DFT, on periodic slabs. Learned potentials quenched any glass and proposed the poses and paths, and r²SCAN+rVV10 refined the lowest, so it gives the structures, bond lengths and charges. The other functionals' energies are single points on those structures, with hybrids only where the slab has a gap. A lower pose or path may exist, and only a few sorts of first reaction were searched. On a layer those were up to three sorts at what is left of the surface, and one attack on the inhibitor.", "known_errors": "Such calculations failed our test of whether they predict a measured selectivity. A kinetic rule, which we fixed beforehand, turned their energies into a call of growth on one surface, on the other, or with no selectivity. It was right for 22 of 50 published cases (44%), where always saying “no selectivity” is right for 25. Of the 25 selective cases it got 6 and had 3 backwards, and it called 9 of the other 25 selective. Where all the functionals agreed it was right for 19 of 38. On 24 further cases it got 11, as does that same guess. This tests the slabs, the energies and that rule together, and says nothing of any one energy's accuracy. The simpler comparisons of rates that are given here weren't tested themselves, and neither they nor the methods' agreement should be read as a forecast of whether or where a film grows. Each surface is one small, ideal patch, which is taken to stay as it is. A rate is that of the most reactive site that was found, however scarce, so a face with few such sites can seem as reactive as one with many. Steps, grain boundaries, dirt, later reactions, the precursor's decomposition in the gas and the growth of nuclei are left out, so a ratio of first steps' rates isn't a film's selectivity. This method's transition states missed our check against measurements: r²SCAN+rVV10 put 18 of 19, mostly of small molecules on silicon and metals, lower against the gas than experiments do, and was off by 0.38 eV on average (76% of their mean size, or 3.7 decades in a rate at 250 °C), and rev-vdW-DF2 by 0.30 eV (59%). A second check judged r²SCAN+rVV10's mean errors by pass marks that we fixed beforehand. Its measurements are mostly of small molecules, and its desorptions mostly of weakly bound ones, near 200 K. The 55 free-energy barriers to desorption from metals were 22% off, mostly too high, which passes, but is no better than guessing one value for all (rev-vdW-DF2 was 30% off, mostly too low, and misses). Without Au and Ag r²SCAN+rVV10's error is 32%, which would miss. The 31 on bare oxides and graphite were 18% off, which passes (rev-vdW-DF2 was 29% off, and misses). The 20 prefactors of desorption were 1.5 decades off, mostly too high, which only just passes, but is no better than guessing one value for all. The 16 free-energy barriers to a first reaction on metals were 26% off, mostly too low, which misses (rev-vdW-DF2 was 26% off, mostly too low, and misses). The 14 free-energy barriers to a layer's decomposition on metals were 51% off, mostly too high, which misses, and is no better than guessing one value for all (rev-vdW-DF2 was 50% off, and misses). The worst was four times too high, in a perfect layer that left its fragments no free site, and 3 more layers gave no value. The 10 chances that a precursor reacts at a collision were 4.2 decades off, too high in 8, which misses, and is no better than guessing one value for all (rev-vdW-DF2 was 4.0 decades off, too high in 8, and misses). About half of those references are our estimates from the dose that saturates a face, whereas the calculation is for its best site. The 12 chances that H₂ or CH₄ reacts at a collision with a metal were 1.6 decades off, too high in 12, which passes (rev-vdW-DF2 was 1.0 decades off, too high in 10, and passes). The 43 full layers' densities were 27% off, which misses. On metals the outcome was right for 42 of 43 molecules that react on heating, and 18 of 27 that leave whole, which misses. Another 5 of its slowest cases hadn't ended. No rate was checked for a precursor of Mo, Ru or Hf, on a native oxide, or for any precursor on a layer. The SiO₂ slab isn't in its lowest form. The values here count from the slab as it was prepared, unless they say otherwise.", "definitions": "Energies are electronic ones, in eV, with no zero-point term. A binding energy, a top and a reaction energy count from the surface and the molecule apart, and are negative where they lie lower. A reaction's top is its highest saddle, or what stands in for one, and its products may lie higher still. Its barrier is that top above the whole molecule's bound state, as it's given. No barrier was searched between that state and the gas or a path's start, so the desorption barrier is taken as the binding's size. A reaction's values are those of the site where its path was followed, and its product may lie lower at another. A table of the fastest reaction's rates takes each method's own fastest at each temperature. But on a layer each reaction's way in from the gas was followed too, and gives the top where it's the harder step. A layer's loss counts from the intact layer, with any co-reactant apart. It's that of one of the better-held molecules, so a weaker one may go sooner, and the last ones later. A method that has no value for it is given r²SCAN+rVV10's in the fates. Those and the uptakes are a freshly dosed layer's, before any co-reactant. A star marks what is bound to the surface, and ·H a molecule or ligand that has taken up a hydrogen.", "rates": {"about": "Rates are by transition-state theory, from each named method's energies on r²SCAN+rVV10's structures, with a value for each temperature. The spread is the range of the methods' logarithms. rev-vdW-DF2 and optB88-vdW are close kin, so their agreement shows little. Gases are ideal, with their translation, rigid rotation, symmetry number and spin. Calculated vibrations are r²SCAN+rVV10's harmonic ones, of the whole molecule and of the surface's light atoms that it engages. A small imaginary one counts as real, and any under 50 cm⁻¹ is raised to that. Estimated vibrations come from a rule of ours, which turns a gas's rigid motions into soft vibrations and is fitted to calculated ones, so their prefactors are only typical ones. On 919 calculated states, most of them outside that fit, it misses the free energy's thermal part by 12% on average (about 13-fold in a rate at 280 °C), and by far more with bulky ligands, so it's shifted to match a like calculated state where there is one. For a bulky precursor that is bonded or reacting on an insulator's layer, that shift instead comes from fits of ours to how tightly its structure is held, made on about 4,000 calculated states. With each face left out in turn, they miss those states' thermal part by 5% on average (about threefold in a rate at 250 °C). They're less sure in the most crowded states, and at a top that is no saddle. On a conductor's layer the same fits are used, and are less sure, since they were made on insulators. They're corrected there by half of their mean miss on the clean face, for that precursor or else for others. Every site is taken to cover 0.2 nm², to match the calculated one, to ignore its neighbours and to trap each molecule that strikes it while it's empty. Desorption follows from that by detailed balance. “At once” marks a constant over kT/h, about 10¹³ s⁻¹, where this theory fails and no spread is given. A reaction's rate is how fast an unreacted site is converted for good, if that were its only reaction. A product can fall back until its by-product leaves, or until a further step uses it up, which is assumed to take a second. Only the time that a site spends unreacted is counted, so a rate can exceed that step's. A reaction with no barrier, whose product lies below the bound molecule, is taken straight from the gas, with no wait as that molecule, so its rate is an upper limit. A layer's group that leaves as a molecule counts as lost only once it's in the gas. An H atom that splits off an arriving molecule on a metal is assumed not to return. The rate includes the wait for a molecule, so it can't exceed the collisions, and methods that all reach that limit may still differ on the barrier. Tunnelling, other conformers and a weakly bound molecule's free gliding are left out, so the spread isn't the whole error. These are single steps on an ideal face, and not rates of growth.", "celsius": [150, 250, 350], "pressures_Pa": {"precursor": 10, "inhibitor": 100, "co-reactant": 100}}, "surfaces": {"Mo(110)": {"is": "bare Mo(110)", "work_function_eV": {"r²SCAN+rVV10": 4.74}}, "SiO₂": {"is": "amorphous SiO₂ with 4.1 OH per nm²", "note": "This is one patch of 1.5 nm² of one glass, whose sites differ from each other and from other patches'. It has strained small rings, and hollows about 5 Å deep.", "slab's_band_edges_from_the_vacuum_eV": {"r²SCAN+rVV10": {"highest_filled": -8.15, "lowest_empty": -1.93}, "HSE06-D3(BJ)": {"highest_filled": -9.09, "lowest_empty": -1.75}}}}, "precursor_on_the_clean_surfaces": {"Mo(110)": {"cell": "1.12 nm², 64 atoms before the gas, 3×3 k-points and 540 eV", "doubts": ["Some of these results are doubtful; see the notes after them."], "whole_molecule": {"held_by": "3 bonds between its N and the face's Mo, 3 bonds between its Mo and the face's Mo, 6 bonds between its C and the face's Mo and 5 bonds between its O and the face's Mo", "shortest_distances_Å": {"its N to the face's Mo": 2.09, "its Mo to the face's Mo": 2.8, "its C to the face's Mo": 2.18}, "its_most_stretched_bond": "N–O, by 24%", "bader_charge_of_the_bound_molecule_e": -2.99, "binding_energy_eV": {"r²SCAN+rVV10": -6.82, "rev-vdW-DF2": -6.15, "optB88-vdW": -5.97, "spread": "0.85 eV (12%)"}, "vibrations": "calculated", "desorption": {"log10_prefactor_per_second_at_250_C": 21.5, "log10_rate_constant_per_second": {"r²SCAN+rVV10": [-60.1, -44.5, -33.9], "rev-vdW-DF2": [-52.1, -38.0, -28.5], "optB88-vdW": [-50.0, -36.3, -27.0], "spread": [10.1, 8.2, 6.9]}}}, "fastest_reaction_by_r²SCAN+rVV10_at_250_C": {"equation": "Mo(MeCp)(CO)₂(NO) → O* + C₈H₇MoNO₂*", "doubts": ["Some of these results are doubtful; see the notes after them."], "sort": "scission of its N–O bond", "lengths_at_its_top_Å": {"N–O, parting": 1.6}, "bader_charge_of_the_gas's_atoms_at_its_end_e": -3.93, "reaction_energy_eV": {"r²SCAN+rVV10": -10.72, "rev-vdW-DF2": -9.84, "optB88-vdW": -9.71, "spread": "1.01 eV (9%)"}, "vibrations": "calculated", "log10_prefactor_per_second_at_250_C": 13.2, "notes_on_the_results": {"doubts": ["Its reaction energy is that of a lower form of the product, to which no way was calculated."]}}, "other_reactions": [{"equation": "Mo(MeCp)(CO)₂(NO) → Mo(MeCp)(CO)₂* + NO*", "doubts": ["Some of these results are doubtful; see the notes after them."], "r²SCAN+rVV10": {"reaction_energy_eV": -6.86}, "notes_on_the_results": {"doubts": ["Its reaction energy is that of a lower form of the product, to which no way was calculated."]}}], "notes_on_the_results": {"doubts": ["The bound molecule has a bond far longer than in the gas (N–O, by 24%), so it's only loosely called whole."]}}, "SiO₂": {"cell": "1.45 nm², 101 atoms before the gas, 1×1 k-points and 540 eV", "doubts": ["Some of these results are doubtful; see the notes after them."], "whole_molecule": {"held_by": "2 hydrogen bonds between its O and the face's H", "shortest_distances_Å": {"its O to the face's H": 1.76}, "its_most_stretched_bond": "N–O, by 3%", "bader_charge_of_the_bound_molecule_e": 0.03, "binding_energy_eV": {"r²SCAN+rVV10": -1.17, "rev-vdW-DF2": -1.04, "optB88-vdW": -1.4, "HSE06-D3(BJ)": -1.32, "ωB97M-V": -1.34, "spread": "0.36 eV (31%)"}, "vibrations": "calculated", "desorption": {"log10_prefactor_per_second_at_250_C": 19.3, "log10_rate_constant_per_second": {"r²SCAN+rVV10": [6.5, 9.0, 10.6], "rev-vdW-DF2": [8.1, 10.2, 11.7], "optB88-vdW": [3.7, 6.7, 8.7], "HSE06-D3(BJ)": [4.7, 7.5, 9.4], "ωB97M-V": [4.5, 7.3, 9.2], "spread": [4.4, 3.5, 3.0]}}}, "fastest_reaction_by_r²SCAN+rVV10_at_250_C": {"equation": "O–H* + Mo(MeCp)(CO)₂(NO) → O–Mo(CO)₂(NO)* + MeCpH", "sort": "exchange of its MeCp with the face's O–H", "lengths_at_its_top_Å": {"O–H, parting": 0.98, "H–C, forming": 1.93, "Mo–O, forming": 2.52}, "reaction_energy_with_the_by_product_in_the_gas_eV": {"r²SCAN+rVV10": 0.56, "rev-vdW-DF2": 0.67, "optB88-vdW": 0.36, "HSE06-D3(BJ)": 0.55, "ωB97M-V": 0.63, "spread": "0.31 eV (55%)"}, "desorption_barrier_of_the_by_product_eV": {"r²SCAN+rVV10": 1.0, "rev-vdW-DF2": 0.9, "optB88-vdW": 1.02, "HSE06-D3(BJ)": 0.94, "ωB97M-V": 1.04, "spread": "0.14 eV (14%)"}, "vibrations": "calculated", "log10_prefactor_per_second_at_250_C": 14.2}, "other_reactions": [{"equation": "Mo(MeCp)(CO)₂(NO) → Mo(MeCp)(CO)(NO)* + CO", "doubts": ["Some of these results are doubtful; see the notes after them."], "r²SCAN+rVV10": {"reaction_energy_with_the_by_product_in_the_gas_eV": 0.7}, "notes_on_the_results": {"doubts": ["Another proposed path, which might be lower, came to nothing in DFT."]}}], "notes_on_the_results": {"doubts": ["D3's coefficients for Mo switch near these structures, by a step of about 0.09 eV for each such atom, so HSE06-D3(BJ)'s values are less sure."]}}}, "inhibitor_on_the_clean_surfaces": {"Mo(110)": {"cell": "1.12 nm², 64 atoms before the gas, 3×3 k-points and 540 eV", "doubts": ["Some of these results are doubtful; see the notes after them."], "whole_molecule": {"held_by": "1 bond between its C and the face's Mo and 4 bonds between its O and the face's Mo", "shortest_distances_Å": {"its C to the face's Mo": 2.16, "its O to the face's Mo": 2.13}, "its_most_stretched_bond": "C–O, by 20%", "bader_charge_of_the_bound_molecule_e": -1.01, "binding_energy_eV": {"r²SCAN+rVV10": -1.94, "rev-vdW-DF2": -1.69, "optB88-vdW": -1.72, "spread": "0.25 eV (13%)"}, "vibrations": "calculated", "desorption": {"log10_prefactor_per_second_at_250_C": 18.7, "log10_rate_constant_per_second": {"r²SCAN+rVV10": [-4.0, 0.3, 3.3], "rev-vdW-DF2": [-1.0, 2.8, 5.3], "optB88-vdW": [-1.4, 2.5, 5.1], "spread": [3.0, 2.5, 2.0]}}}, "fastest_reaction_by_r²SCAN+rVV10_at_250_C": {"equation": "AcOH → C₂H₃O* + O* + H*, in which further bonds part too", "sort": "scission of its O–H bond", "lengths_at_its_top_Å": {"O–H, parting": 1.26}, "bader_charge_of_the_gas's_atoms_at_its_end_e": -2.68, "reaction_energy_eV": {"r²SCAN+rVV10": -4.46, "rev-vdW-DF2": -4.04, "optB88-vdW": -4.04, "spread": "0.42 eV (9%)"}, "vibrations": "calculated", "log10_prefactor_per_second_at_250_C": 13.1, "notes_on_the_results": {"doubts": ["Bonds other than its own changed too, and the energies include that."]}}, "other_reactions": [{"equation": "AcOH → C₂H₃O₂* + H*, by C–H scission", "doubts": ["Some of these results are doubtful; see the notes after them."], "r²SCAN+rVV10": {"reaction_energy_eV": -2.2}, "notes_on_the_results": {"doubts": ["Its reaction energy is that of a lower form of the product, to which no way was calculated."]}}], "notes_on_the_results": {"doubts": ["The bound molecule has a bond far longer than in the gas (C–O, by 20%), so it's only loosely called whole."]}}, "SiO₂": {"cell": "1.45 nm², 101 atoms before the gas, 1×1 k-points and 540 eV", "whole_molecule": {"held_by": "2 hydrogen bonds between its O and the face's H and 1 hydrogen bond between its H and the face's O", "shortest_distances_Å": {"its O to the face's H": 1.74, "its H to the face's O": 1.82}, "bader_charge_of_the_bound_molecule_e": 0.03, "binding_energy_eV": {"r²SCAN+rVV10": -1.1, "rev-vdW-DF2": -1.05, "optB88-vdW": -1.18, "HSE06-D3(BJ)": -1.12, "ωB97M-V": -1.06, "spread": "0.13 eV (12%)"}, "vibrations": "calculated", "desorption": {"log10_prefactor_per_second_at_250_C": 17.8, "log10_rate_constant_per_second": {"r²SCAN+rVV10": [5.9, 8.2, 9.7], "rev-vdW-DF2": [6.5, 8.7, 10.1], "optB88-vdW": [4.9, 7.4, 9.0], "HSE06-D3(BJ)": [5.7, 8.0, 9.6], "ωB97M-V": [6.4, 8.6, 10.0], "spread": [1.6, 1.3, 1.1]}}}, "fastest_reaction_by_r²SCAN+rVV10_at_250_C": {"equation": "OH* + AcOH → OAc* + H₂O", "sort": "condensation of its O–H with the face's O–H group", "lengths_at_its_top_Å": {"O–H, parting": 1.17, "Si–O, parting": 1.78, "H–O, forming": 1.22, "Si–O, forming": 1.84}, "reaction_energy_with_the_by_product_in_the_gas_eV": {"r²SCAN+rVV10": 0.02, "rev-vdW-DF2": 0.08, "optB88-vdW": -0.01, "HSE06-D3(BJ)": 0.03, "ωB97M-V": -0.02, "spread": "0.10 eV"}, "the_same_with_the_product_settled_to_a_lower_form_which_the_rates_do_not_use_eV": {"r²SCAN+rVV10": -0.14, "rev-vdW-DF2": -0.14, "optB88-vdW": -0.2, "HSE06-D3(BJ)": -0.17, "ωB97M-V": -0.16, "spread": "0.06 eV (43%)"}, "desorption_barrier_of_the_by_product_eV": {"r²SCAN+rVV10": 0.55, "rev-vdW-DF2": 0.53, "optB88-vdW": 0.59, "HSE06-D3(BJ)": 0.54, "ωB97M-V": 0.48, "spread": "0.11 eV (20%)"}, "vibrations": "calculated", "log10_prefactor_per_second_at_250_C": 12.2}, "other_reactions": [{"equation": "AcOH → OAc* + H*, by O–H scission, opening one of the face's Si–O bonds", "doubts": ["Its top is the highest structure on the lowest way through all that DFT's search calculated, and may be no true saddle.", "Some of these results are doubtful; see the notes after them."], "r²SCAN+rVV10": {"reaction_energy_eV": -0.92}, "notes_on_the_results": {"doubts": ["At 250 °C its product mostly falls back.", "Its top has no imaginary vibration among the atoms that were moved, so it's very flat, or needs more of the face to move."]}}]}}, "inhibitor_layers": {"Mo(110)": {"form": "a layer of C₂H₃O and O from AcOH, held by C–Mo and O–Mo bonds (AcOH → C₂H₃O* + O* + ½ H₂)", "doubts": ["Some of these results are doubtful; see the notes after them."], "molecules_in_the_cell": 6, "molecules_per_nm2": 3.9, "height_Å": 3.7, "bonds_to_the_face_of_its_largest_fragment": {"C–Mo": {"for_each_molecule": 2.8, "mean_Å": 2.27}, "O–Mo": {"for_each_molecule": 2.7, "mean_Å": 2.21}}, "share_of_the_face_hidden_from_above": 0.85, "widest_opening_from_above_Å": 1.7, "widest_opening_with_one_missing_Å": 2.7, "energy_of_adding_the_first_eV": {"r²SCAN+rVV10": -3.98, "rev-vdW-DF2": -3.7, "optB88-vdW": -3.73, "spread": "0.28 eV (7%)"}, "loss_by_heat": {"equation": "C₂H₃O* → CH₃* + CO*", "doubts": ["An acid's layer on a metal may also decompose by C–O or C–H scission, which wasn't searched, and so may go far sooner than this.", "Some of these results are doubtful; see the notes after them."], "vibrations": "calculated and estimated", "notes_on_the_results": {"doubts": ["By r²SCAN+rVV10 at 250 °C its product mostly falls back, so its rate of crossing is an upper limit on its decomposing by this path.", "In C₂H₃O* → CH₃* + CO* nothing was followed to the gas. Its products lie where the path ended, which may be far above their lowest places. So the molecule may decompose nearly as fast as it crosses that top."]}}, "loss_by_H₂": {"equation": "C₂H₃O* + H₂ → C₂H₄O + H*", "doubts": ["Some of these results are doubtful; see the notes after them."], "note": "In r²SCAN+rVV10 its top is crossed far faster than this, and the rate is set by the escape of what leaves.", "vibrations": "calculated", "notes_on_the_results": {"doubts": ["The layer is crowded, in that its weakest molecule gains 1.1 eV less than a lone one in r²SCAN+rVV10. Any one molecule's loss can relieve that, so a fast loss may only thin the layer."]}}, "notes_on_the_results": {"doubts": ["A lone molecule's first product reacted further as DFT relaxed it, and the layer is of what it became. In a crowded layer that might not happen."]}}, "SiO₂": {"form": "a layer of C₂H₃O₂ from AcOH, held by O–Si bonds, in place of some of the face's OH (AcOH + OH* → C₂H₃O₂* + H₂O)", "molecules_in_the_cell": 5, "molecules_per_nm2": 3.4, "height_Å": 2.2, "bonds_to_the_face": {"O–Si": {"for_each_molecule": 1.0, "mean_Å": 1.65}}, "hydrogen_bonds": {"the face's O–H to its O": {"for_each_molecule": 0.2, "mean_Å": 1.73}}, "share_of_the_face_hidden_from_above": 0.6, "widest_opening_from_above_Å": 4.5, "widest_opening_with_one_missing_Å": 7.0, "face's_protons_left_in_the_cell": {"O–H": 1}, "energy_of_adding_the_first_eV": {"r²SCAN+rVV10": -0.14, "rev-vdW-DF2": -0.14, "optB88-vdW": -0.2, "HSE06-D3(BJ)": -0.17, "ωB97M-V": -0.16, "spread": "0.06 eV (43%)"}, "loss_by_heat": {"equation": "C₂H₃O₂* + H* → AcOH", "doubts": ["Some of these results are doubtful; see the notes after them."], "reaction_energy_with_the_by_product_in_the_gas_eV": {"r²SCAN+rVV10": 1.58, "rev-vdW-DF2": 1.35, "optB88-vdW": 1.54, "HSE06-D3(BJ)": 1.57, "ωB97M-V": 1.6, "spread": "0.25 eV (16%)"}, "vibrations": "calculated", "notes_on_the_results": {"doubts": ["The step C₂H₃O₂* + H* → AcOH uses up a cell's 1 remaining acidic H, so by itself it can take at most 1 of its 5 molecules, and only thins the layer.", "The layer is crowded, in that its weakest molecule gains 0.3 eV less than a lone one in r²SCAN+rVV10. Any one molecule's loss can relieve that, so a fast loss may only thin the layer."]}}, "loss_by_H₂": {"equation": "C₂H₃O₂* + H₂ → AcOH + H*", "doubts": ["Some of these results are doubtful; see the notes after them."], "vibrations": "calculated", "notes_on_the_results": {"doubts": ["The layer is crowded, in that its weakest molecule gains 0.3 eV less than a lone one in r²SCAN+rVV10. Any one molecule's loss can relieve that, so a fast loss may only thin the layer."]}}}}, "precursor_on_a_full_layer": {"Mo(110)": {"note": "These take the layer as given, though r²SCAN+rVV10 doesn't show it to stay at 250 or 350 °C.", "cell": "1.54 nm², with 130 atoms in the slab and its layer, 2×2 k-points and a cutoff of 540 eV", "not_searched": ["No further reaction was searched, since in the learned potential the precursor reacts freely with the face itself."], "whole_molecule": {"held_by": "no bond or hydrogen bond, going by distances", "shortest_distances_Å": {"its H to an inhibitor's O": 2.39}, "height_of_its_Mo_above_the_undisturbed_layer's_highest_heavy_atom_Å": 1.9, "bader_charge_of_the_bound_molecule_e": -0.01, "binding_energy_eV": {"r²SCAN+rVV10": -0.79, "rev-vdW-DF2": -0.63, "optB88-vdW": -0.9, "spread": "0.27 eV (34%)"}, "vibrations": "estimated", "desorption": {"log10_prefactor_per_second_at_250_C": 17.9, "log10_rate_constant_per_second": {"r²SCAN+rVV10": [9.8, 11.4, 12.4], "rev-vdW-DF2": [11.7, 12.9, "at once"], "optB88-vdW": [8.5, 10.3, 11.5], "spread": [3.2, 2.6, null]}}}}, "SiO₂": {"note": "These take the layer as given, though r²SCAN+rVV10 doesn't show it to stay at 150 or 250 or 350 °C.", "cell": "1.45 nm², with 126 atoms in the slab and its layer, 1×1 k-points and a cutoff of 540 eV", "doubts": ["Some of these results are doubtful; see the notes after them."], "whole_molecule": {"held_by": "no bond or hydrogen bond, going by distances", "shortest_distances_Å": {"its H to an inhibitor's O": 2.5}, "height_of_its_Mo_above_the_undisturbed_layer's_highest_heavy_atom_Å": 0.1, "bader_charge_of_the_bound_molecule_e": 0.0, "binding_energy_eV": {"r²SCAN+rVV10": -0.73, "rev-vdW-DF2": -0.63, "optB88-vdW": -0.96, "HSE06-D3(BJ)": -0.76, "ωB97M-V": -0.8, "spread": "0.33 eV (45%)"}, "vibrations": "estimated", "desorption": {"log10_prefactor_per_second_at_250_C": 17.9, "log10_rate_constant_per_second": {"r²SCAN+rVV10": [10.5, 11.9, 12.9], "rev-vdW-DF2": [11.8, 13.0, "at once"], "optB88-vdW": [7.7, 9.7, 11.0], "HSE06-D3(BJ)": [10.1, 11.6, 12.6], "ωB97M-V": [9.7, 11.3, 12.3], "spread": [4.1, 3.3, null]}}}, "other_reactions": [{"equation": "O–H* + Mo(MeCp)(CO)₂(NO) → O–Mo(CO)₂(NO)* + MeCpH", "r²SCAN+rVV10": {"reaction_energy_with_the_by_product_in_the_gas_eV": 0.95}}, {"equation": "Mo(MeCp)(CO)₂(NO) → Mo(MeCp)(CO)(NO)* + CO", "doubts": ["Some of these results are doubtful; see the notes after them."], "r²SCAN+rVV10": {"reaction_energy_with_the_by_product_in_the_gas_eV": 1.29}, "notes_on_the_results": {"doubts": ["Its saddle wasn't followed down to the reactants and the products."]}}], "notes_on_the_results": {"doubts": ["D3's coefficients for Mo switch near these structures, by a step of about 0.09 eV for each such atom, so HSE06-D3(BJ)'s values are less sure."]}}}, "precursor_on_a_layer_with_one_molecule_missing": {"Mo(110)": {"note": "These take the layer as given, though r²SCAN+rVV10 doesn't show it to stay at 250 or 350 °C.", "cell": "1.54 nm², with 123 atoms in the slab and its layer, 2×2 k-points and a cutoff of 540 eV", "not_searched": ["No further reaction was searched, since in the learned potential the precursor reacts freely with the face itself."], "whole_molecule": {"held_by": "bonding of its N to the face's Mo, bonding of its O to the face's Mo, bonding of its Mo to the face's Mo, bonding of its Mo to an inhibitor's O and bonding of its C to the face's Mo", "shortest_distances_Å": {"its N to the face's Mo": 2.11, "its O to the face's Mo": 2.06}, "height_of_its_Mo_above_the_undisturbed_layer's_highest_heavy_atom_Å": -0.2, "bader_charge_of_the_bound_molecule_e": -1.05, "binding_energy_eV": {"r²SCAN+rVV10": -2.69, "rev-vdW-DF2": -2.19, "optB88-vdW": -2.35, "spread": "0.50 eV (19%)"}, "vibrations": "estimated", "desorption": {"log10_prefactor_per_second_at_250_C": 21.1, "log10_rate_constant_per_second": {"rev-vdW-DF2": [-4.6, 0.4, 3.7], "optB88-vdW": [-6.4, -1.1, 2.4]}}}, "fastest_reaction_by_r²SCAN+rVV10_at_250_C": {"equation": "Mo(MeCp)(CO)₂(NO) → O* + C₈H₇MoNO₂*", "doubts": ["Some of these results are doubtful; see the notes after them."], "sort": "scission of its N–O bond", "lengths_at_its_top_Å": {"N–O, parting": 1.61}, "reaction_energy_eV": {"r²SCAN+rVV10": -6.22, "rev-vdW-DF2": -5.5, "optB88-vdW": -5.59, "spread": "0.72 eV (12%)"}, "vibrations": "estimated", "notes_on_the_results": {"doubts": ["Its saddle wasn't followed down to the reactants and the products."]}}, "other_reactions": [{"equation": "Mo(MeCp)(CO)₂(NO) → its products* (N–O parted)", "doubts": ["Some of these results are doubtful; see the notes after them."], "r²SCAN+rVV10": {"reaction_energy_eV": -5.73}, "notes_on_the_results": {"doubts": ["No barrier was found.", "That nothing hinders its way from the gas is the learned potential's finding alone."]}}]}, "SiO₂": {"note": "These take the layer as given, though r²SCAN+rVV10 doesn't show it to stay at 150 or 250 or 350 °C.", "cell": "1.45 nm², with 121 atoms in the slab and its layer, 1×1 k-points and a cutoff of 540 eV", "whole_molecule": {"held_by": "no bond or hydrogen bond, going by distances", "shortest_distances_Å": {"its O to an inhibitor's C": 2.76}, "height_of_its_Mo_above_the_undisturbed_layer's_highest_heavy_atom_Å": -0.1, "bader_charge_of_the_bound_molecule_e": 0.01, "binding_energy_eV": {"r²SCAN+rVV10": -0.78, "rev-vdW-DF2": -0.63, "optB88-vdW": -0.95, "HSE06-D3(BJ)": -0.78, "ωB97M-V": -0.86, "spread": "0.32 eV (41%)"}, "vibrations": "estimated", "desorption": {"log10_prefactor_per_second_at_250_C": 17.9, "log10_rate_constant_per_second": {"r²SCAN+rVV10": [10.0, 11.5, 12.5], "rev-vdW-DF2": [11.8, 13.0, "at once"], "optB88-vdW": [8.0, 9.9, 11.1], "HSE06-D3(BJ)": [10.0, 11.5, 12.5], "ωB97M-V": [8.9, 10.7, 11.8], "spread": [3.8, 3.1, null]}}}, "other_reactions": [{"equation": "O–H* + Mo(MeCp)(CO)₂(NO) → O–Mo(CO)₂(NO)* + MeCpH", "doubts": ["Some of these results are doubtful; see the notes after them."], "r²SCAN+rVV10": {"reaction_energy_with_the_by_product_in_the_gas_eV": 0.12}, "notes_on_the_results": {"doubts": ["Its saddle wasn't followed down to the reactants and the products."]}}, {"equation": "Mo(MeCp)(CO)₂(NO) → Mo(MeCp)(CO)(NO)* + CO", "doubts": ["Some of these results are doubtful; see the notes after them."], "r²SCAN+rVV10": {"reaction_energy_with_the_by_product_in_the_gas_eV": 1.11}, "notes_on_the_results": {"doubts": ["Its saddle wasn't followed down to the reactants and the products."]}}]}}}